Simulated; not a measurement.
{"formula": "Sr2Ni2Zn", "space_group": "C2/c", "property": "orbital make-up of the electronic states", "method": {"name": "r²SCAN, with Löwdin's projections of the states", "program": "our DFT code", "known_error": "In our tests on 61 crystals, our DFT code and VASP agreed within 0.05 eV on a centre and 1 point on a share nine times in ten, but another choice of orbitals often changes a share by 10 to 60% of itself, and typically moves a centre by 0.1 eV, or by 0.3 for an early metal's d and 0.7 for a metal's p."}, "notes": ["Our DFT code projects the states on free atoms' orbitals, made orthogonal by Löwdin's method, and our own script averages over energy, so counts and shares are approximate.", "A shell's centre is the mean energy of the middle 80% of its filled states, over all its element's atoms, and its marks are the means around their 10% and 90% points. Its count includes its share of the bonds, so a formally empty shell has one too.", "In our tests against measurement (in arXiv:1505.05245 and arXiv:2007.11150), r²SCAN put the d states of Zn and Cd 1.6 to 3.2 eV too high.", "Energies are from the Fermi level, and states are counted down to −12 eV, or −17 for Zn 3d. A shell may have gaps between its marks, so its centre is a mean and needn't be a level. Weight in a distant band can pull a mark far out, and the centre too.", "Densities of states are of both spins, and are converged to about 5%, except beside narrow peaks and in dips. Those at the Fermi level are averaged over about 0.1 eV, so beside a steep edge they take in its tail.", "The rest of the states lies in shells that aren't named, such as most elements' outer s, or in no orbital, as between the atoms. Most metals' empty p shells aren't projected on, so their neighbours' counts and shares take in part of that weight.", "The empty d shell of Sr is projected on for the shares, and not for the counts.", "The d shell of Sr is wide enough to take in part of the neighbours' states, so its weight at the Fermi level can be too high."], "caution": "The crystal's structure or ground state is in some doubt; see the notes after the results.", "values": {"filled_shells": {"Ni 3d": {"electrons_per_atom": 9.1, "centre_eV": -1.38, "lower_mark_eV": -2.2, "upper_mark_eV": -0.8}, "Zn 3d": {"electrons_per_atom": 10.0, "centre_eV": -7.21, "lower_mark_eV": -7.3, "upper_mark_eV": -7.1}}, "states_at_the_fermi_level_per_eV_per_atom": 0.49, "mean_states_per_eV_per_atom_in_ranges_from_the_fermi_level": {"−1.5 to 0 eV": 1.8, "−0.3 to 0 eV": 0.55, "0 to 0.3 eV": 0.46, "0 to 1.5 eV": 0.6}, "shares_at_the_fermi_level_percent": {"Sr 4d": 32, "Ni 3d": 31, "the rest": 37}, "states_at_the_fermi_level_per_eV_per_atom_of_its_element": {"Sr 4d": 0.39, "Ni 3d": 0.37, "Zn 3d": 0.011}}, "structure": {"cell": {"a": 9.851, "b": 5.787, "c": 8.064, "beta": 102.12}, "sites": [["Sr", "8f", 0.1546, 0.1169, 0.1532], ["Ni", "8f", 0.1068, 0.3914, 0.5045], ["Zn", "4e", 0, 0.6048, 0.25]], "relaxed_in": "r²SCAN", "starting_structure": "a calculated one from the Alexandria database"}, "ground_state": {"method": "r²SCAN", "program": "our DFT code", "energy_above_hull_meV_per_atom": 83, "magnetic_order": "none"}, "notes_on_the_results": {"notes": ["Within 1.5 eV of the Fermi level the density of states, per eV and atom and averaged over about 0.1 eV, is highest (3.84) at −1.20 eV. It stays above half of that from −1.98 to −0.78 eV, which reaches beyond those 1.5 eV. Within 1.5 eV of the Fermi level it is lowest (0.46) at +0.15 eV.", "The remaining notes are on the crystal's structure and ground state.", "Another structure of this formula, one from Alexandria in space group R-3m, lies 81 meV per atom below the crystal."]}, "run_times": {"this_property": ["Our DFT code, r²SCAN single point with density of states, 2 runs (10 atoms, 245 k-points, 1,521-point k-mesh for the density of states): 68 to 71 s each on 16 vCPUs (Intel Xeon).", "Of these, the runs added for the analysis of the shells (methods run: r²SCAN) used 18 vCPU-minutes.", "Of these, the runs added for the analysis of the Fermi level (methods run: r²SCAN) used 19 vCPU-minutes.", "A calculation may also rest on runs that weren't added for it."]}}